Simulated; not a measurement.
{"formula": "C5H14Cl4N3Sb", "space_group": "P-1", "property": "electric field gradients and quadrupole couplings", "method": {"name": "r²SCAN+rVV10", "program": "dft", "known_error": "In our tests on 74 crystals, 83 quadrupole couplings of various elements lay typically 10% from the measured ones, and within 25% four times in five, though small ones can be far off."}, "notes": ["The gradients are for atoms at rest. Vzz is the tensor's principal value of largest size. A coupling is the size of eQVzz/h, for the isotope's tabulated quadrupole moment Q (Stone, IAEA, INDC(NDS)-0833, 2021). A site's number counts its element's sites in the structure's order.", "Spin–orbit coupling is left out, which can move the gradients at and beside Sb. In our tests it moved some heavy elements' by next to nothing, and Bi's in Bi₂Se₃ by over half.", "Our tests had no ²H, and no ¹⁴N in a molecule. Where water or a CH₃, NH₃ or NH₄ group turns, a measured coupling is an average, and can be far smaller.", "The remaining notes are on the crystal's structure and ground state.", "In a crystal of molecules, the gap in r²SCAN+rVV10 was typically 35 to 45% narrower than by G₀W₀ in our tests.", "With spin–orbit coupling a gap in r²SCAN+rVV10 is usually too narrow, so it needn't be nearer the real one than the gap without."], "values": {"sites": {"N1": {"Vzz_1e21_V_per_m2": -8.01, "asymmetry": 0.32, "isotope": "14N", "quadrupole_coupling_size_MHz": 3.96, "highest_NQR_line_MHz": 3.29}, "N2": {"Vzz_1e21_V_per_m2": -10.2, "asymmetry": 0.11, "isotope": "14N", "quadrupole_coupling_size_MHz": 5.05, "highest_NQR_line_MHz": 3.92}, "N3": {"Vzz_1e21_V_per_m2": -9.97, "asymmetry": 0.1, "isotope": "14N", "quadrupole_coupling_size_MHz": 4.93, "highest_NQR_line_MHz": 3.82}, "H1": {"Vzz_1e21_V_per_m2": 2.77, "asymmetry": 0.08, "isotope": "2H", "quadrupole_coupling_size_MHz": 0.191, "highest_NQR_line_MHz": 0.147}, "H2": {"Vzz_1e21_V_per_m2": 3.54, "asymmetry": 0.19, "isotope": "2H", "quadrupole_coupling_size_MHz": 0.245, "highest_NQR_line_MHz": 0.195}, "H3": {"Vzz_1e21_V_per_m2": 2.7, "asymmetry": 0.07, "isotope": "2H", "quadrupole_coupling_size_MHz": 0.187, "highest_NQR_line_MHz": 0.144}, "H4": {"Vzz_1e21_V_per_m2": 3.51, "asymmetry": 0.18, "isotope": "2H", "quadrupole_coupling_size_MHz": 0.243, "highest_NQR_line_MHz": 0.193}, "H5": {"Vzz_1e21_V_per_m2": 2.76, "asymmetry": 0.07, "isotope": "2H", "quadrupole_coupling_size_MHz": 0.19, "highest_NQR_line_MHz": 0.146}, "H6": {"Vzz_1e21_V_per_m2": 2.7, "asymmetry": 0.08, "isotope": "2H", "quadrupole_coupling_size_MHz": 0.187, "highest_NQR_line_MHz": 0.143}, "H7": {"Vzz_1e21_V_per_m2": 2.77, "asymmetry": 0.08, "isotope": "2H", "quadrupole_coupling_size_MHz": 0.191, "highest_NQR_line_MHz": 0.147}, "H8": {"Vzz_1e21_V_per_m2": 2.77, "asymmetry": 0.07, "isotope": "2H", "quadrupole_coupling_size_MHz": 0.191, "highest_NQR_line_MHz": 0.147}, "H9": {"Vzz_1e21_V_per_m2": 2.7, "asymmetry": 0.08, "isotope": "2H", "quadrupole_coupling_size_MHz": 0.186, "highest_NQR_line_MHz": 0.144}, "H10": {"Vzz_1e21_V_per_m2": 2.71, "asymmetry": 0.08, "isotope": "2H", "quadrupole_coupling_size_MHz": 0.187, "highest_NQR_line_MHz": 0.144}, "H11": {"Vzz_1e21_V_per_m2": 2.65, "asymmetry": 0.07, "isotope": "2H", "quadrupole_coupling_size_MHz": 0.183, "highest_NQR_line_MHz": 0.141}, "H12": {"Vzz_1e21_V_per_m2": 2.7, "asymmetry": 0.06, "isotope": "2H", "quadrupole_coupling_size_MHz": 0.187, "highest_NQR_line_MHz": 0.143}, "H13": {"Vzz_1e21_V_per_m2": 2.69, "asymmetry": 0.06, "isotope": "2H", "quadrupole_coupling_size_MHz": 0.186, "highest_NQR_line_MHz": 0.142}, "H14": {"Vzz_1e21_V_per_m2": 2.69, "asymmetry": 0.09, "isotope": "2H", "quadrupole_coupling_size_MHz": 0.186, "highest_NQR_line_MHz": 0.143}, "Sb": {"Vzz_1e21_V_per_m2": -17.5, "asymmetry": 0.12, "isotope": "121Sb", "quadrupole_coupling_size_MHz": 229, "highest_NQR_line_MHz": 68.6}, "C1": {"Vzz_1e21_V_per_m2": 1.63, "asymmetry": 0.04}, "C2": {"Vzz_1e21_V_per_m2": 3.52, "asymmetry": 0.12}, "C3": {"Vzz_1e21_V_per_m2": 3.44, "asymmetry": 0.02}, "C4": {"Vzz_1e21_V_per_m2": 3.44, "asymmetry": 0.14}, "C5": {"Vzz_1e21_V_per_m2": 3.5, "asymmetry": 0.09}, "Cl1": {"Vzz_1e21_V_per_m2": 14.0, "asymmetry": 0.15, "Vzz_axis": "towards a neighbouring Sb", "isotope": "35Cl", "quadrupole_coupling_size_MHz": 27.7, "highest_NQR_line_MHz": 13.9}, "Cl2": {"Vzz_1e21_V_per_m2": 15.2, "asymmetry": 0.1, "Vzz_axis": "towards a neighbouring Sb", "isotope": "35Cl", "quadrupole_coupling_size_MHz": 30.0, "highest_NQR_line_MHz": 15.0}, "Cl3": {"Vzz_1e21_V_per_m2": -6.92, "asymmetry": 0.26, "Vzz_axis": "towards a neighbouring H", "isotope": "35Cl", "quadrupole_coupling_size_MHz": 13.7, "highest_NQR_line_MHz": 6.91}, "Cl4": {"Vzz_1e21_V_per_m2": 19.8, "asymmetry": 0.03, "Vzz_axis": "towards a neighbouring Sb", "isotope": "35Cl", "quadrupole_coupling_size_MHz": 39.1, "highest_NQR_line_MHz": 19.5}}}, "structure": {"cell": {"a": 7.745, "b": 8.792, "c": 10.295, "alpha": 100.89, "beta": 104.56, "gamma": 104.03}, "sites": [["N", "2i", 0.0299, 0.0819, 0.2673], ["N", "2i", 0.0912, 0.8738, 0.1299], ["N", "2i", 0.1813, 0.1756, 0.8048], ["H", "2i", 0.0302, 0.6432, 0.1688], ["H", "2i", 0.0657, 0.8662, 0.7099], ["H", "2i", 0.0749, 0.6474, 0.0069], ["H", "2i", 0.1639, 0.1538, 0.2966], ["H", "2i", 0.1708, 0.0627, 0.6025], ["H", "2i", 0.2367, 0.9287, 0.9925], ["H", "2i", 0.1915, 0.0974, 0.088], ["H", "2i", 0.2315, 0.3265, 1.0042], ["H", "2i", 0.2602, 0.725, 0.1674], ["H", "2i", 0.3561, 0.2454, 0.6894], ["H", "2i", 0.299, 0.4299, 0.8833], ["H", "2i", 0.3688, 1.0211, 0.1703], ["H", "2i", 0.3677, 0.0632, 0.7361], ["H", "2i", 0.4324, 0.3117, 0.9585], ["Sb", "2i", 0.3123, 0.5916, 0.5634], ["C", "2i", 0.0196, 0.0743, 0.802], ["C", "2i", 0.1134, 0.7121, 0.1166], ["C", "2i", 0.2304, 0.9874, 0.0938], ["C", "2i", 0.2737, 0.1332, 0.7025], ["C", "2i", 0.2908, 0.3196, 0.919], ["Cl", "2i", 0.0481, 0.6908, 0.4507], ["Cl", "2i", 0.3009, 0.7232, 0.7969], ["Cl", "2i", 0.3466, 0.4556, 0.2957], ["Cl", "2i", 0.4817, 0.1628, 0.4482]], "relaxed_in": "r²SCAN+rVV10", "starting_structure": "a measured one from the Crystallography Open Database"}, "ground_state": {"method": "r²SCAN+rVV10", "program": "dft", "energy_above_hull_meV_per_atom": 162, "magnetic_order": "none"}, "notes_on_the_results": {"notes": ["By Löwdin's projections, Cl1's p orbital along the axis of Vzz holds 1.64 electrons, and the two across it 1.92 each on average; Cl2's p orbital along the axis of Vzz holds 1.63 electrons, and the two across it 1.93 each on average; Cl4's p orbital along the axis of Vzz holds 1.56 electrons, and the two across it 1.93 each on average. These counts move charge from anions to cations, so they compare only between sites with like neighbours, and to about 0.03 electron. In our tests such counts followed large changes of a gradient, but not always those of about 10%."]}, "run_times": {"this_property": ["r²SCAN+rVV10 single point with electric field gradients (54 atoms, 72 k-points): 15 s on 16 vCPUs (AMD EPYC).", "r²SCAN+rVV10 single point (54 atoms, 72 k-points): 53 s on 16 vCPUs (Intel Xeon).", "Together these used 18 vCPU-minutes."]}}